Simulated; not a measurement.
{"formula": "CuHg2BS4", "space_group": "I-4", "property": "Pockels effect", "method": {"name": "r²SCAN perturbation theory for χ⁽²⁾, the Raman tensors, the Born charges and the vibrations at Γ, in a clamped cell at 0 K and at low optical frequency", "program": "The DFT code, with our own scripts for combining those by Veithen, Gonze and Ghosez's formula", "known_error": "The error of these figures isn't known, since our tests against measurement counted no such run."}, "notes": ["Copper's filled 3d levels lie too high in r²SCAN, which often makes the gap far too narrow, so the electrons' response may be several times too large.", "The values leave out spin–orbit coupling.", "The remaining notes are on the crystal's structure and ground state.", "r²SCAN puts Cu's and Ag's filled d levels too high, so such a compound's gap is typically 0.6 to 1.1 eV too narrow, and can close."], "caution": "Some of these results are doubtful; see the notes after them.", "values": {"largest_r_pm_per_V": null, "largest_n3r_pm_per_V": null, "largest_n3r_over_the_permittivity_along_the_field_pm_per_V": null}, "structure": {"cell": {"a": 5.493, "c": 10.195}, "sites": [["Cu", "2a", 0, 0, 0], ["Hg", "2b", 0, 0, 0.5], ["Hg", "2c", 0, 0.5, 0.25], ["B", "2d", 0, 0.5, 0.75], ["S", "8g", 0.1786, 0.2794, 0.8638]], "relaxed_in": "r²SCAN", "starting_structure": "a calculated one from the Alexandria database"}, "ground_state": {"method": "r²SCAN", "program": "dft", "energy_above_hull_meV_per_atom": 34, "magnetic_order": "none"}, "notes_on_the_results": {"notes": ["This run failed a check, so its figures are only in these notes, as calculated, and aren't given as values. In r²SCAN the least direct gap is only 0.44 eV, under our limit of 0.7 eV, below which a response of third order depends strongly on the gap, and may not be converged.", "The electrons' response keeps r²SCAN's own gap, which is about 0.4 eV on its k-mesh, though a mesh can miss the band edges. The cell is clamped, as above its acoustic resonances, so the part that a piezoelectric strain adds is left out.", "r in pm/V, with its electrons' and its ions' parts in brackets, and x, y and z along a, b and c: r₆₃ = +8.82 (+0.43, +8.39), r₄₁ = +3.59 (+0.53, +3.06), r₅₁ = +2.80 (+2.78, +0.02), r₁₃ = +2.53 (+2.28, +0.25), and symmetry gives the rest.", "The largest coefficient for any polarisation of the light and direction of the field is 9.17 pm/V, for light polarised at θ = 90° from z and φ = 37° from x, and a field along c. The clamped permittivity along that field is 20.4.", "Of that coefficient, taken as positive, the electrons give +1.05 pm/V and the ions +8.13. The ions' largest parts come from the vibrations at 52 cm⁻¹ (+7.94 pm/V, with its kinetic energy 41% on Hg, 30% on Cu and 25% on S) and 162 cm⁻¹ (+1.49 pm/V, with 46% on S and 46% on Cu). An error of 0.06 eV/Å² in the force constants could change the largest r by up to about 0.93 pm/V.", "The electrons' refractive index n at low frequency is 3.271 for light polarised across c and 2.962 along it. A field E changes the refractive index n by −n³rE/2.", "The product n³r reaches 321 pm/V, for about the same light and field as r.", "The ratio of n³r to the clamped permittivity along the field reaches 15.7 pm/V, for about the same light and field as r."]}, "run_times": {"this_property": ["r²SCAN DFPT Raman tensors and χ⁽²⁾ with their ground state (8 atoms, 5×5×5 k-mesh, 8×8×8 k-mesh for the density and further k-points of its own for the field's response): 7.5 min on 16 vCPUs (AMD EPYC).", "r²SCAN DFPT Γ-point phonons, permittivity and Born charges with their ground state (8 atoms, 245 k-points, further k-points of its own for the field's response): 68 s on 16 vCPUs (AMD EPYC).", "Together these used 2.3 vCPU-hours."]}}